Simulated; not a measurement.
{"formula": "CsPN2", "space_group": "C2/c", "property": "band gap", "method": {"name": "HSE06, without phonons or spin–orbit coupling, but for the values that name the coupling", "program": "dft", "known_error": "In our tests on crystals other than halides to which it gave 4 to 6 eV, HSE06 missed 14 measured band gaps by 0.4 eV on average, nearly always too narrow, and 28 edges of absorption by as much, either way."}, "notes": ["Coordinates of k are in the reciprocal axes of the conventional cell."], "structure": {"cell": {"a": 6.617, "b": 11.176, "c": 4.541, "beta": 109.17}, "sites": [["Cs", "4e", 0, 0.1555, 0.25], ["P", "4e", 0, 0.5011, 0.25], ["N", "8f", 0.1391, 0.4239, 0.0682]], "relaxed_in": "r²SCAN", "starting_structure": "a calculated one from the Open Quantum Materials Database"}, "values": {"band_gap_eV": 4.71, "gap_type": "direct", "valence_top_at": "Γ", "conduction_bottom_at": "Γ", "least_direct_gap_eV": 4.71, "band_gap_with_spin_orbit_eV": 4.72}, "ground_state": {"method": "r²SCAN", "program": "dft", "energy_above_hull_meV_per_atom": 0, "band_gap_eV": 3.99, "magnetic_order": "none"}, "notes_on_the_results": {"notes": ["The valence bands are as high at a point near k = (0, 0.56, 0), to within 0.01 eV.", "The gap with spin–orbit coupling is HSE06's, plus the 0.01 eV that the coupling adds to the gap in r²SCAN on this structure."]}, "run_times": {"this_property": ["HSE06 single point with band energies (8 atoms, 36 k-points, bands at 6 k-points): 6 s on 16 vCPUs (AMD EPYC).", "r²SCAN+SOC single point with band energies (8 atoms, 60 k-points, with a search for the band edges over many further k-points): 10 s on 16 vCPUs (AMD EPYC).", "Together these used 4.3 vCPU-minutes.", "Of these, the runs added for a study of the band edges with spin–orbit coupling (methods run: r²SCAN+SOC) used 2.7 vCPU-minutes.", "A calculation may also rest on runs that weren't added for it."]}}